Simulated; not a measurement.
{"formula": "Si", "space_group": "Fd-3m", "property": "a dopant's or impurity's charge states, levels and formation energy", "of": {"defect": "interstitial N"}, "series": ["Guests between the atoms in Si (Fd-3m)", "N between the atoms in different crystals"], "results": {"r²SCAN": {"method": {"name": "r²SCAN supercell at one k-point, searched from several starting structures in PBEsol, corrected for its size, and set against HSE06's band edges, with the energies of the states that are stable or nearly so from a larger supercell of 128 atoms at four k-points", "program": "VASP 6.6.1 for the supercells and the alignment of the band edges, and our DFT code for the host's permittivities, gap in HSE06 and competing phases, with our own scripts for the search, the relaxations and the size correction", "known_error": "As it's run here, against 10 measured levels of interstitials (all in Si or Ge), this method was 0.08 eV off on average, or 7% of the gap (18% at worst), where guessing mid-gap is 27% off. Any that it didn't find in the gap (2) count as at its edge. That passed our mark. The tests of the method as it's run here weren't blind: the calculation, and our rules for which values count, were refined after results on those cases had been seen, though nothing was fitted to them. Formation energies were checked only for 8 interstitial 3d metals in Si, and were 0.43 eV (16%) from measured ones on average, and mostly too low.", "formation_energies": "They are VASP's, all raised by 0.11 eV, which is our DFT code's difference from it on single points at a charge of 0, each with its own elements. That is because VASP's PAW files here are lighter."}, "values": {"host_band_gap_in_HSE06_eV": 1.14, "stable_charges": [1, 0, -1], "transition_levels": [{"charges": "+1/0", "above_valence_band_eV": 0.5, "below_conduction_band_eV": 0.64}, {"charges": "0/-1", "above_valence_band_eV": 0.89, "below_conduction_band_eV": 0.25}], "formation_energy_with_fermi_level_at_valence_band_top_eV": {"+1": 3.05, "0": 3.55, "-1": 4.44}, "formation_energy_with_fermi_level_in_mid_gap_eV": 3.55, "growth_for_these_energies": {"favours_the_defect": "most", "chemical_potentials_from_elements_at_0_K_eV": {"N": -2.23}, "in_equilibrium_with": ["solid Si₃N₄ from the Materials Project"]}, "unpaired_electrons": {"+1": 0, "0": 1, "-1": 0}}, "bader_charges": {"method": "Bader's partition of r²SCAN's density in our DFT code, on VASP's structures and spins, in units of e. They are usually much smaller than formal charges.", "doubt": "For this defect, or for many in silicon, our DFT code warned of the partition, or left some electrons in basins without a nucleus. So all these charges may be far off.", "by_the_cell's_charge": {"+1": {"guest": -2.43, "nearest_neighbours": [{"element": "Si", "count": 3, "mean_charge": 0.56, "in_the_perfect_crystal": 0.0}]}, "0": {"guest": -2.44, "nearest_neighbours": [{"element": "Si", "count": 3, "mean_charge": 0.63, "in_the_perfect_crystal": 0.0}]}, "−1": {"guest": -2.16, "nearest_neighbours": [{"element": "Si", "count": 2, "mean_charge": 1.22, "in_the_perfect_crystal": 0.0}]}}}, "second_code": {"method": "Our DFT code repeated the stable states in r²SCAN as single points on VASP's structures and spins, with its own PAW files and its own energies of the elements. It then searched each for a lower electronic state, with the spin free and the atoms held. The structures, the band edges, any change in a larger supercell and any hydrogen-like estimate are taken from the first calculation, so those aren't checked.", "levels_above_valence_band": {"(+1/0)": {"VASP_eV": 0.5, "dft_eV": 0.5, "difference_as_percent_of_the_gap": 0.0}, "(0/−1)": {"VASP_eV": 0.89, "dft_eV": 0.89, "difference_as_percent_of_the_gap": -0.5}}, "formation_energy_from_the_elements_in_mid_gap": {"VASP_eV": 1.2, "dft_eV": 1.31, "difference_as_percent": 9.5}, "search_by_charge": {"+1": "It found no state more than 0.05 eV lower.", "0": "It found no state more than 0.05 eV lower.", "−1": "It found no state more than 0.05 eV lower."}}, "g0w0": {"method": "Our DFT code ran G₀W₀ from r²SCAN, without spin–orbit coupling, on the host's own cell, with a k-mesh of 5×5×5, and on the defect's closed shells, with the supercell's 54 sites and one k-point. A closed shell's quasiparticle gives the level with the atoms held, and our own code corrects that for the cell's size, taking its charge as a point. VASP's energy of the relaxation that follows is added where an electron leaves, and subtracted where one arrives. A level that takes several electrons at once is the mean of its steps. These levels weren't converged in the cell's size or checked against measurements, and a d or f level can depend strongly on the functional from which G₀W₀ starts.", "host's_gap_eV": 1.29, "levels": {"(+1/0)": {"r²SCAN's_level_as_percent_of_HSE06's_gap": 44, "G₀W₀'s_level_above_its_valence_band_eV": 0.61, "as_percent_of_its_gap": 47, "steps": [{"from_charge": 1, "to_charge": 0, "G₀W₀'s_level_with_the_atoms_held_eV": 0.92, "r²SCAN's_relaxation_energy_eV": 0.3, "change_in_a_larger_supercell_eV": -0.02}]}, "(0/−1)": {"r²SCAN's_level_as_percent_of_HSE06's_gap": 78, "G₀W₀'s_level_above_its_valence_band_eV": 0.9, "as_percent_of_its_gap": 70, "steps": [{"from_charge": -1, "to_charge": 0, "G₀W₀'s_level_with_the_atoms_held_eV": 0.28, "r²SCAN's_relaxation_energy_eV": 0.58, "change_in_a_larger_supercell_eV": 0.04}]}}}}, "HSE06": {"method": {"name": "HSE06 supercell at one k-point, with the atoms relaxed from where r²SCAN left them after a search in PBEsol, and corrected for its size, with r²SCAN's changes of energy in a larger supercell of 128 atoms at four k-points", "program": "Our DFT code, after the semilocal runs in VASP 6.6.1, with our own scripts for the search, the relaxations and the size correction", "known_error": "As it's run here, against 9 measured levels of interstitials (all in Si or Ge), this method was 0.13 eV off on average, or 12% of the gap (28% at worst), where guessing mid-gap is 26% off. Any that it didn't find in the gap (2) count as at its edge. That missed our pass mark, since it lacked over a fifth of the levels. It gave no value for 1 more. The tests of the method as it's run here weren't blind: the calculation, and our rules for which values count, were refined after results on those cases had been seen, though nothing was fitted to them."}, "values": {"host_band_gap_eV": 1.14, "stable_charges": [1, 0, -1], "transition_levels": [{"charges": "+1/0", "above_valence_band_eV": 0.5, "below_conduction_band_eV": 0.64}, {"charges": "0/-1", "above_valence_band_eV": 0.84, "below_conduction_band_eV": 0.3}]}}, "DD-RSH-CAM": {"method": {"name": "DD-RSH-CAM supercell at one k-point, with the atoms relaxed from where r²SCAN left them after a search in PBEsol, and corrected for its size, with r²SCAN's changes of energy in a larger supercell of 128 atoms at four k-points", "program": "Our DFT code, after the semilocal runs in VASP 6.6.1, with our own scripts for the search, the relaxations and the size correction", "known_error": "As it's run here, against 9 measured levels of interstitials (all in Si or Ge), this method was 0.23 eV off on average, or 20% of the gap (54% at worst), and mostly too high, where guessing mid-gap is 26% off. Any that it didn't find in the gap (2) count as at its edge. That missed our pass mark, since it lacked over a fifth of the levels. It gave no value for 1 more. The tests of the method as it's run here weren't blind: the calculation, and our rules for which values count, were refined after results on those cases had been seen, though nothing was fitted to them."}, "values": {"host_band_gap_eV": 1.09, "stable_charges": [1, 0, -1], "transition_levels": [{"charges": "+1/0", "above_valence_band_eV": 0.49, "below_conduction_band_eV": 0.6}, {"charges": "0/-1", "above_valence_band_eV": 0.88, "below_conduction_band_eV": 0.21}]}}}, "formation_energy_from_the_elements_in_mid_gap": {"about": "The guest comes from its element at 0 K, and any atom that it replaces returns to its own, so no compound limits their chemical potentials. The Fermi level is in the middle of HSE06's gap, and each method has its own lowest charge there. The elements have r²SCAN's structures and magnetic orders in each method, but for weak moments and moves worth under 0.05 eV, and any change that r²SCAN found in a larger supercell is added in each. Unless it's noted otherwise, the r²SCAN and rev-vdW-DF2 values are VASP's, shifted by our DFT code's difference from it on single points in r²SCAN. The HSE06 value comes from the same code and supercells as its levels, with no dispersion forces. The rev-vdW-DF2 value comes from single points in VASP on r²SCAN's structures and spins, at each charge within 0.5 eV of the lowest in r²SCAN. HSE06's and rev-vdW-DF2's formation energies haven't been checked against measurements.", "r²SCAN": {"program": "VASP, shifted towards our DFT code", "charge": 0, "energy_eV": 1.31}, "HSE06": {"program": "our DFT code", "charge": 0, "energy_eV": 1.57, "by_charge_with_fermi_level_at_valence_band_top_eV": {"+1": 1.07, "0": 1.57, "−1": 2.42}}, "rev-vdW-DF2": {"program": "VASP, shifted towards our DFT code", "charge": 0, "energy_eV": 1.22}, "agreement": {"on_the_sign": "they agree", "spread_eV": 0.35, "spread_as_percent_of_the_mean_size": 26}}, "explaining_quantities": {"about": "These are for the first supercell, and the charges that came out stable, except those whose energy is only an estimate. Each functional relaxes from the last one's structure, and stops once it's predicted to gain under 8 meV more (16 in r²SCAN, after its first step), so distances may be a few hundredths of an Å off its own minimum, or still the last one's. One k-point can split bonds that should be equal, by as much as 6% for a soft centre in a narrow gap, and so a splitting of that size doesn't show a real distortion. A guest's move off its site may be false too. Orbitals are Kohn–Sham ones at the supercell's one k-point, which misses the band edges, and count from that functional's own valence-band top with no correction for the cell's charge, so they aren't transition levels. The nearest atoms needn't all be bonded.", "host_band_edges_on_r²SCAN's_structure_with_the_mean_potentials_aligned": {"r²SCAN": {"valence_band_top_eV": 0.0, "conduction_band_bottom_eV": 0.79}, "HSE06": {"valence_band_top_eV": -0.26, "conduction_band_bottom_eV": 0.88}}, "host_static_permittivity_in_r²SCAN_principal_values": [11.7, 11.7, 11.7], "r²SCAN": {"moments_and_shares": "within VASP's atomic spheres", "by_charge": {"+1": {"no_atom_moved_in_this_functional": true, "nearest_atoms_Å": {"Si": [1.71, 1.77, 1.77, 3.25]}, "largest_move_of_a_host_atom_Å": 0.64, "the_cell's_moment_μB": 0, "highest_filled_orbital": {"eV": -0.37, "percent_on_the_guest": 2}, "lowest_empty_orbital": {"eV": 0.73, "percent_on_the_guest": 3}}, "0": {"nearest_atoms_Å": {"Si": [1.72, 1.75, 1.78, 3.21]}, "largest_move_of_a_host_atom_Å": 0.73, "the_cell's_moment_μB": 1, "moment_on_the_guest_μB": 0.02, "highest_filled_orbital": {"eV": 0.15, "percent_on_the_guest": 5}, "lowest_empty_orbital": {"eV": 0.78, "percent_on_the_guest": 5}}, "-1": {"nearest_atoms_Å": {"Si": [1.67, 1.68, 2.64, 2.75]}, "largest_move_of_a_host_atom_Å": 0.35, "the_cell's_moment_μB": 0, "highest_filled_orbital": {"eV": -0.08, "percent_on_the_guest": 37}, "lowest_empty_orbital": {"eV": 1.32, "percent_on_the_guest": 2}}}}, "HSE06": {"moments_and_shares": "Hirshfeld's and Voronoi's, in our DFT code", "by_charge": {"+1": {"nearest_atoms_Å": {"Si": [1.7, 1.77, 1.77, 3.25]}, "largest_move_of_a_host_atom_Å": 0.64, "the_cell's_moment_μB": 0, "highest_filled_orbital": {"eV": -0.43, "percent_on_the_guest": 1}, "lowest_empty_orbital": {"eV": 1.12, "percent_on_the_guest": 3}}, "0": {"nearest_atoms_Å": {"Si": [1.72, 1.75, 1.77, 3.21]}, "largest_move_of_a_host_atom_Å": 0.73, "the_cell's_moment_μB": 1, "moment_on_the_guest_μB": 0.04, "highest_filled_orbital": {"eV": 0.2, "percent_on_the_guest": 3}, "lowest_empty_orbital": {"eV": 1.13, "percent_on_the_guest": 3}}, "-1": {"nearest_atoms_Å": {"Si": [1.65, 1.66, 2.65, 2.75]}, "largest_move_of_a_host_atom_Å": 0.34, "the_cell's_moment_μB": 0, "highest_filled_orbital": {"eV": -0.19, "percent_on_the_guest": 19}, "lowest_empty_orbital": {"eV": 1.7, "percent_on_the_guest": 1}}}}, "DD-RSH-CAM": {"moments_and_shares": "Hirshfeld's and Voronoi's, in our DFT code", "by_charge": {"+1": {"nearest_atoms_Å": {"Si": [1.7, 1.77, 1.77, 3.25]}, "largest_move_of_a_host_atom_Å": 0.64, "the_cell's_moment_μB": 0, "highest_filled_orbital": {"eV": -0.42, "percent_on_the_guest": 1}, "lowest_empty_orbital": {"eV": 1.11, "percent_on_the_guest": 2}}, "0": {"nearest_atoms_Å": {"Si": [1.72, 1.75, 1.77, 3.21]}, "largest_move_of_a_host_atom_Å": 0.73, "the_cell's_moment_μB": 1, "moment_on_the_guest_μB": 0.04, "highest_filled_orbital": {"eV": 0.19, "percent_on_the_guest": 3}, "lowest_empty_orbital": {"eV": 1.06, "percent_on_the_guest": 3}}, "-1": {"nearest_atoms_Å": {"Si": [1.64, 1.65, 2.65, 2.75]}, "largest_move_of_a_host_atom_Å": 0.33, "the_cell's_moment_μB": 0, "highest_filled_orbital": {"eV": -0.2, "percent_on_the_guest": 10}, "lowest_empty_orbital": {"eV": 1.63, "percent_on_the_guest": 1}}}}}, "structure": {"host": {"relaxed_in": "r²SCAN", "relaxed_by": "our DFT code", "origin_choice": 2, "cell": {"a": 5.444}, "sites": [["Si", "8a", 0.125, 0.125, 0.125]], "starting_structure": "a measured one from the Crystallography Open Database"}, "defect_in_r²SCAN": {"supercell_vectors_Å": [[8.167, -8.167, 0.0], [8.167, 0.0, 8.167], [0.0, -8.167, 8.167]], "the_16_nearest_atoms_from_the_guest_by_charge_Å": {"+1": [["Si", 0.01, 0.01, -1.71], ["Si", 1.19, -1.19, 0.55], ["Si", -1.19, 1.2, 0.55], ["Si", -2.75, -0.06, 1.73], ["Si", 2.75, 0.07, 1.73], ["Si", -0.07, -2.75, 1.73], ["Si", 0.07, 2.75, 1.73], ["Si", -1.47, -1.48, -2.63], ["Si", 1.49, 1.5, -2.63], ["Si", -1.4, -1.4, 3.12], ["Si", 1.41, 1.41, 3.12], ["Si", 2.59, -2.58, -1.01], ["Si", -2.58, 2.59, -1.01], ["Si", -2.72, -2.72, -1.06], ["Si", 2.73, 2.73, -1.06], ["Si", -4.08, -1.36, 0.29]], "0": [["Si", 0.32, -0.32, -1.66], ["Si", -1.19, 1.18, 0.52], ["Si", 1.19, -1.2, 0.54], ["Si", 0.08, 2.7, 1.73], ["Si", -2.71, -0.09, 1.73], ["Si", 2.76, 0.02, 1.74], ["Si", -0.04, -2.78, 1.74], ["Si", 1.48, 1.4, -2.62], ["Si", -1.41, -1.49, -2.62], ["Si", 1.42, 1.37, 3.13], ["Si", -1.38, -1.43, 3.13], ["Si", -2.57, 2.56, -0.97], ["Si", 2.59, -2.6, -0.98], ["Si", 2.74, 2.66, -1.08], ["Si", -2.68, -2.75, -1.08], ["Si", 1.39, 4.02, 0.29]], "-1": [["Si", -0.81, 0.3, -1.43], ["Si", 0.86, -1.4, 0.33], ["Si", -2.15, 1.53, -0.02], ["Si", 2.25, -0.05, 1.58], ["Si", -0.65, 2.69, 1.37], ["Si", 0.74, 1.34, 2.73], ["Si", 0.7, 1.44, -2.76], ["Si", -0.62, -2.77, 1.48], ["Si", -1.95, -1.34, -2.63], ["Si", 2.03, -2.62, -1.29], ["Si", -3.35, 0.04, 1.38], ["Si", 2.07, 2.69, -1.3], ["Si", -1.99, -1.33, 2.74], ["Si", 3.43, 1.33, 0.08], ["Si", 0.71, 4.08, 0.04], ["Si", -0.62, 0.01, 4.13]]}}}, "notes": {"on all the methods": ["Charges from +1 to −3 were calculated, in a supercell of 54 atoms whose images lie 11.5 Å apart. There, at one mean-value k-point, away from Γ, VASP relaxed 57 defect structures with PBEsol, and then, with r²SCAN, the best at each charge that the defect held. A relaxation stops, often at its first step in the second functional, once it is predicted to gain under 4 meV more in the first or 8 meV in the second (16 after its first step), and that gain is counted. One that runs out of steps may have up to 50 meV left. The size correction (after Kumagai and Oba) uses a static permittivity of 11.7. Of the structures in PBEsol, 36 began from random places, at charges of +1, 0 and −1, and four of these came to no usable end. Where PBEsol left other forms near the best there, the lowest few were relaxed in r²SCAN too. Last, three in PBEsol began from the best structure of a nearby charge. That stage found no clearly lower state that is counted. Since the first supercell's size can decide between close structures, two more of them, at a charge of −1, were relaxed in r²SCAN in a larger one too. For the charge −1 such a structure lies 0.11 eV (10% of HSE06's gap) below the earlier choice there, and about level with it in the first supercell. It takes that one's place in both cells. A structure that was replaced didn't go on to the hybrids, in which it could be the lower.", "Only its likeliest places and some random ones were calculated, so a lower one may have been missed.", "A guest that takes a host atom's site, and leaves that atom between the others, can count as this defect too, but the search often misses such forms. The values aren't compared with those of the two as separate defects, which may cost less.", "Only the nearest neighbours are listed, so longer bonds may be left out.", "Every value leaves out spin–orbit coupling, which in r²SCAN narrows the host's gap by 0.02 eV (2%).", "The host was relaxed with its symmetry kept. On a coarser k-mesh that both codes took, VASP's gap with the supercell's PAW files differs from our DFT code's in HSE06 by +0.010 eV (+0.9%), and in DD-RSH-CAM by +0.034 eV (+3.1%).", "DD-RSH-CAM's share of exact exchange comes from the electronic permittivity in r²SCAN, and wasn't made self-consistent. Fitted to the screening in the random-phase approximation on r²SCAN's bands, its inverse range is 1.23 Å⁻¹.", "The search can still miss a lower structure. In 91 settled defects of a random sample, twelve further random starting structures at each charge that they held lowered the least energy at some Fermi level by over 0.1 eV in 11, in r²SCAN's first supercell. The median of those falls was 0.4 eV (17% of the gap), and the largest 1.9 eV. Counting unstable charges too, 27 of 424 states fell by over 0.1 eV. This record's values include no such further random structures.", "To scale any error here, 0.1 eV is 8.8% of this crystal's gap in HSE06. The tests and other runs of ours that the methods' notes cite mostly used earlier builds of the programs."], "on r²SCAN": ["Aligned by the mean electrostatic potential, HSE06's valence-band top lies 0.26 eV below r²SCAN's, and its conduction-band bottom 0.09 eV above r²SCAN's, whose gap is 0.79 eV with the supercell's settings. Unless it is said below, a deep level stays put while those edges move, so its depth changes by that edge's shift.", "With r²SCAN, VASP also relaxed the states that are stable or nearly so in a larger supercell, of 128 atoms whose images lie 15.4 Å apart, and corrected them likewise. That changed their energies by +0.27 eV at +1, +0.25 eV at 0 and +0.30 eV at −1. In that cell they and the perfect crystal were last relaxed with four k-points in place of one, which by itself changed their energies by up to 0.22 eV. The results include those changes, while the structures and the relaxation that follows a capture are the first cell's. Any other charge takes the change of the nearest one that was repeated, or of that one's earlier structure where the larger cell chose another. Counting from the valence-band top, and with the structures that the larger cell chose, the first cell alone gave (+1/0) at 0.51 eV; (0/−1) at 0.85 eV. A still larger cell might move the formation energy by up to as much again, either way.", "At a charge of −1, it has 2 Si at 1.67 Å. At a charge of 0, with one unpaired electron and 39% of the atoms' spin on one Si, it has 3 Si at 1.72 to 1.78 Å, and one Si atom has moved 0.7 Å away from it. At a charge of +1, it has 3 Si at 1.71 to 1.77 Å.", "From its element at 0 K, whatever else that would form, it costs 2.23 eV less.", "At a charge of +1 the defect can capture an electron from the conduction-band bottom, which frees 0.64 eV. The atoms then move, by 2.3 amu^½ Å in mass-weighted distance, and give 0.30 eV to phonons. By the forces that set off that motion, the phonons' mean energy is 24 meV. Any error in HSE06's gap passes into these energies. In our tests of an earlier version of this method in GaN, emission peaks were 0.15 to 0.9 eV too low, or 4 to 26% of its gap. In r²SCAN a larger supercell with four k-points makes the relaxation energy 63% lower. If the defect's level is nearly degenerate, those four can hide a real Jahn–Teller distortion, and that cell's value may itself be too low. Neither cell's value is known to be right. This capture's own is the first cell's, so it and the distance, Huang–Rhys factor, barrier and emission that go with it can't be trusted. The zero-phonon line doesn't depend on it.", "With the Fermi level at the valence-band top, the formation energy is 8.80 eV at a charge of −2 and 10.40 eV at −3. By these runs those charges are never stable, and in a larger cell the defect may not keep them.", "N₂ is taken as no richer than at 1000 K and 1 bar, and all else is at 0 K.", "The chemical potentials rest on energies at 0 K in r²SCAN, by our DFT code, of the elements, the host and any competing phases, each relaxed within its symmetry and searched for lower magnetic states in small cells. Those phases were picked from lists of known and predicted crystals by earlier calculations and learned potentials' estimates, so one may have been missed. Unmeasured cells that seem to be only the host with a little of the guest weren't counted."], "on HSE06": ["Our DFT code then relaxed the perfect cell and five of the defect's structures in HSE06, on the same lattice. The perfect cell's atoms hardly moved. The valence-band top is the perfect cell's highest level, moved by HSE06's step from its k-point to the true top, and the gap of 1.1 eV is HSE06's by our DFT code.", "At each structure's end our DFT code searched for a lower electronic state, with the net spin free. The atoms were held in that search, so it can miss a state that is lower only once they have moved. For the states that count it found none more than 0.03 eV lower.", "With r²SCAN, VASP also relaxed the states that are stable or nearly so in a larger supercell, of 128 atoms whose images lie 15.4 Å apart, and corrected them likewise. That changed their energies by +0.27 eV at +1, +0.25 eV at 0 and +0.30 eV at −1. In that cell they and the perfect crystal were last relaxed with four k-points in place of one, which by itself changed their energies by up to 0.22 eV. HSE06 wasn't run in that cell, and its energies at those charges are given the same changes. Any other charge takes the change of the nearest one that was repeated, or of that one's earlier structure where the larger cell chose another.", "As the Fermi level rises through the gap, the defect's charge goes from +1 to 0, then −1. (+1/0) lies 0.50 eV above the valence-band top and 0.64 eV below the conduction-band bottom. (0/−1) lies 0.84 eV above the valence-band top and 0.30 eV below the conduction-band bottom.", "Counting from the valence-band top, the study from r²SCAN's energies, in the same gap, has (+1/0) at 0.50 eV; (0/−1) at 0.89 eV.", "At a charge of −1, it has 2 Si at 1.65 Å. At a charge of 0, with one unpaired electron, it has 3 Si at 1.72 to 1.77 Å, and one Si atom has moved 0.7 Å away from it. At a charge of +1, it has 3 Si at 1.70 to 1.77 Å.", "The defect's own relaxation in HSE06 gained 0.01 eV at +1, 0.00 eV at 0, 0.03 eV at −1, 0.02 eV at −2 and 0.02 eV at −3.", "At a charge of +1 the defect can capture an electron from the conduction-band bottom, which frees 0.64 eV. The atoms then move, by 2.3 amu^½ Å in mass-weighted distance, and give 0.28 eV to phonons. By the forces that set off that motion, the phonons' mean energy is 24 meV. Any error in HSE06's gap passes into these energies. This hybrid's light, as it's calculated here, wasn't checked against measurement. In r²SCAN a larger supercell with four k-points makes the relaxation energy 63% lower. If the defect's level is nearly degenerate, those four can hide a real Jahn–Teller distortion, and that cell's value may itself be too low. Neither cell's value is known to be right. This capture's own is the first cell's, so it and the distance, Huang–Rhys factor, barrier and emission that go with it can't be trusted. The zero-phonon line doesn't depend on it."], "on DD-RSH-CAM": ["Our DFT code then relaxed the perfect cell and five of the defect's structures in DD-RSH-CAM, on the same lattice. The perfect cell's atoms hardly moved. The valence-band top is the perfect cell's highest level, moved by DD-RSH-CAM's step from its k-point to the true top, and the gap of 1.1 eV is DD-RSH-CAM's by our DFT code. DD-RSH-CAM's share of exact exchange falls from 100% at short range to 8% at long range, which is the inverse of the crystal's electronic permittivity, and is half way between at 0.4 Å.", "At each structure's end our DFT code searched for a lower electronic state, with the net spin free. The atoms were held in that search, so it can miss a state that is lower only once they have moved. For the states that count it found none more than 0.03 eV lower.", "With r²SCAN, VASP also relaxed the states that are stable or nearly so in a larger supercell, of 128 atoms whose images lie 15.4 Å apart, and corrected them likewise. That changed their energies by +0.27 eV at +1, +0.25 eV at 0 and +0.30 eV at −1. In that cell they and the perfect crystal were last relaxed with four k-points in place of one, which by itself changed their energies by up to 0.22 eV. DD-RSH-CAM wasn't run in that cell, and its energies at those charges are given the same changes. Any other charge takes the change of the nearest one that was repeated, or of that one's earlier structure where the larger cell chose another.", "As the Fermi level rises through the gap, the defect's charge goes from +1 to 0, then −1. (+1/0) lies 0.49 eV above the valence-band top and 0.60 eV below the conduction-band bottom. (0/−1) lies 0.88 eV above the valence-band top and 0.21 eV below the conduction-band bottom.", "Counting from the valence-band top, the study from r²SCAN's energies, in HSE06's gap of 1.1 eV, has (+1/0) at 0.50 eV; (0/−1) at 0.89 eV. That puts (+1/0) 0.64 eV and (0/−1) 0.25 eV below HSE06's conduction-band bottom.", "At a charge of −1, it has 2 Si at 1.65 Å. At a charge of 0, with one unpaired electron, it has 3 Si at 1.72 to 1.77 Å, and one Si atom has moved 0.7 Å away from it. At a charge of +1, it has 3 Si at 1.70 to 1.77 Å.", "The defect's own relaxation in DD-RSH-CAM gained 0.01 eV at +1, 0.01 eV at 0, 0.04 eV at −1, 0.03 eV at −2 and 0.04 eV at −3.", "At a charge of +1 the defect can capture an electron from the conduction-band bottom, which frees 0.60 eV. The atoms then move, by 2.3 amu^½ Å in mass-weighted distance, and give 0.29 eV to phonons. By the forces that set off that motion, the phonons' mean energy is 23 meV. Any error in DD-RSH-CAM's gap passes into these energies. This hybrid's light, as it's calculated here, wasn't checked against measurement. In r²SCAN a larger supercell with four k-points makes the relaxation energy 63% lower. If the defect's level is nearly degenerate, those four can hide a real Jahn–Teller distortion, and that cell's value may itself be too low. Neither cell's value is known to be right. This capture's own is the first cell's, so it and the distance, Huang–Rhys factor, barrier and emission that go with it can't be trusted. The zero-phonon line doesn't depend on it."]}, "run_times": ["HSE06 single point, with a search for lower states, in our DFT code, 2 runs (54 to 55 atoms): 107 to 131 s each on 8 vCPUs (AMD EPYC).", "HSE06 relaxation, with a search for lower states, in our DFT code, 2 runs (54 to 55 atoms): 47 to 366 s each on 8 vCPUs (AMD EPYC, Intel Xeon).", "HSE06 band edges of the host in our DFT code (2 atoms): 5 s on 16 vCPUs (AMD EPYC).", "HSE06 relaxation, with a search for lower states, in our DFT code, 3 runs (55 atoms): 15 to 18 s each on one H200.", "HSE06 relaxation, with a search for lower states, in our DFT code (55 atoms): 23 s on one H100.", "DD-RSH-CAM single point, with a search for lower states, in our DFT code, 2 runs (54 to 55 atoms): 137 to 249 s each on 8 vCPUs (AMD EPYC).", "DD-RSH-CAM relaxation, with a search for lower states, in our DFT code, 2 runs (54 to 55 atoms): 57 to 343 s each on 8 vCPUs (AMD EPYC).", "DD-RSH-CAM band edges of the host in our DFT code (2 atoms): 7 s on 16 vCPUs (AMD EPYC).", "DD-RSH-CAM relaxation, with a search for lower states, in our DFT code, 3 runs (55 atoms): 25 to 35 s each on one H200.", "DD-RSH-CAM relaxation, with a search for lower states, in our DFT code (55 atoms): 22 s on one H100.", "HSE06 single point of a reference in our DFT code (2 atoms): 8 s on 8 vCPUs (AMD EPYC).", "r²SCAN single point, with a search for lower states, in our DFT code, 4 runs (54 to 55 atoms): 26 to 74 s each on 8 vCPUs (AMD EPYC).", "r²SCAN single point of a reference in our DFT code (2 atoms): 3 s on 8 vCPUs (AMD EPYC).", "G₀W₀ of the host in our DFT code (2 atoms): 4 s on 32 vCPUs (AMD EPYC).", "G₀W₀ of a doped supercell in our DFT code, 2 runs (55 atoms): 29 to 35 s each on 16 vCPUs (AMD EPYC, Intel Xeon)."]}